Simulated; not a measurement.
{"material": "amorphous SiO₂/largely crystalline HfO₂ with an oxide layer of 75% Po and 25% La", "family": "dipole layers between amorphous silica and largely crystalline hafnia", "design": {"dopant": "La", "codopant": "Po", "share": 75}, "added_cations_1e14_per_cm2": {"La": 1.81, "Po": 5.44}, "method": "Learned potentials made this structure. NEP89 quenched the two films, and PET-MAD relaxed them, and then, with every mass set to 25 u, melted the middle of the stack at 5000 K, held it at 3200 K for 4.5 ps, cooled it to 1400 K in 9 ps and then to 100 K, and relaxed it. r²SCAN at 500 eV (PAW, Γ point, dipole correction) then relaxed it for up to 12 steps, towards 0.12 eV/Å. Atoms tagged 0 stayed where the potentials put them, and those tagged 2 moved as one body. The undoped stacks' and crystalline oxides' values were calculated beforehand in the DFT code, with the same PAW files. A threshold shift is the vacuum step of a blank, which is the same stack with a layer of HfO₂, less this stack's.", "check_against_measurements": "This method missed its check: for six elements, differences between mean shifts were 0.32 V off, where 0.25 was allowed and predicting no change gives 0.44. That supports a large change's direction, and not its size. The other quantities are unchecked. No measured shift was compared for Po.", "limits": "There is no silicon channel, gate metal or fixed charge, and the layer was put at the interface by hand. The potentials have no explicit long-range electrostatics. PET-MAD's energies favour large dipoles more than r²SCAN's do, so it probably exaggerates differences between layers. The slab's free faces can set its gap. The melt's height is fixed by an assumed volume for each oxide, which the added thickness mostly repeats.", "note": "This is one small glass. Its step scatters from glass to glass by 0.6 to 1.2 V, depending on the layer, so only the mean of many is a prediction. A state's shares are as the DFT code divides it among the atoms, and another division would give other shares.", "zero_of_the_shifts": "The blank only adds HfO₂ to HfO₂, which should shift nothing, yet its vacuum step lies 0.26 ± 0.05 V from that of the stack with no layer, for an unknown cause. So the zero of these shifts is unsure by about that much, and those from the blank were mostly more negative than the measured ones.", "threshold_shift_of_all_cells_V": {"mean": -0.697, "standard_error": 0.066, "cells": 127, "mean_from_the_stack_with_no_layer": -0.438}, "r2SCAN": {"vacuum_step_hafnia_less_silica_eV": 0.094, "slab_gap_eV": 2.557, "highest_filled_state_shares": {"O": 0.95, "Si": 0.0, "Hf": 0.04, "Po": 0.0, "La": 0.0}, "lowest_empty_state_shares": {"O": 0.49, "Si": 0.05, "Hf": 0.0, "Po": 0.45, "La": 0.01}, "threshold_shift_V": -1.522, "largest_force_left_eV_per_angstrom": 0.176, "dopants": {"La": {"effective_coordination_number": 6.51, "oxygen_bond_angstrom": 2.456, "share_of_its_oxygens_on_Si": 0.5, "share_of_its_oxygens_on_Hf": 0.33}, "Po": {"effective_coordination_number": 3.84, "oxygen_bond_angstrom": 2.103, "share_of_its_oxygens_on_Si": 0.39, "share_of_its_oxygens_on_Hf": 0.48}}, "Si_O_Si_bridges": 40, "oxygens_on_one_Si": 16, "O_O_bonds": 0}, "structure_from_the_learned_potentials": {"cell_angstrom": [10.5, 10.5, 30.0], "elements": "O Si Si Si O O O Si O O O Si Si O Si O Si Si Si O Si O O Si O O O Si Si O O O O O Si O O Si O O Si O O O O Si O O Si O O O O Si O Si O O O Si Si O O Si O O O O O O O O O O O O O O O Hf O O O Hf O O O Hf O O Hf O Hf O O O O Hf O O O Hf O O Hf O O Hf Hf Hf O O O Hf O Hf O O O O O Hf Hf Hf Hf O O O Hf Hf O O Hf O O O Hf Hf Hf O Hf O O O O O O Po O O La Po O O Po La Po O O O Po O O O Po O O", "tags": "00111100000110111001000110100110001110100111110011010100111110001101111012212111111212121221211121122221122121122121221212122111122212221121222111111111111111111111111", "positions_angstrom": [[3.377, 3.662, 6.084], [4.443, 4.417, 7.068], [7.233, 6.66, 9.219], [4.736, 2.588, 12.559], [6.188, 4.872, 14.417], [5.145, 6.737, 12.665], [4.053, 10.207, 8.532], [3.452, 9.07, 7.53], [10.32, 10.194, 5.897], [0.429, 7.787, 7.181], [9.6, 4.135, 7.395], [7.958, 10.198, 16.818], [4.606, 9.894, 10.134], [0.727, 4.237, 5.44], [2.625, 2.671, 17.072], [1.967, 1.618, 12.363], [2.965, 0.369, 12.504], [1.226, 7.245, 8.529], [0.24, 4.218, 8.514], [1.283, 6.604, 13.36], [5.361, 7.169, 7.012], [0.87, 9.965, 8.352], [9.397, 2.346, 5.407], [9.578, 8.592, 10.337], [0.776, 1.428, 10.056], [4.699, 8.564, 6.626], [8.141, 2.042, 10.757], [9.644, 3.925, 5.808], [10.428, 0.563, 9.027], [9.271, 0.537, 16.324], [9.335, 10.094, 9.768], [4.219, 6.012, 6.945], [7.773, 5.666, 8.04], [6.551, 6.678, 6.02], [1.23, 2.449, 11.22], [4.515, 2.988, 10.968], [9.851, 3.921, 9.838], [0.819, 9.331, 6.852], [3.976, 3.67, 13.438], [2.749, 7.837, 8.367], [1.814, 3.294, 6.287], [8.391, 7.654, 9.777], [8.348, 8.661, 17.21], [4.284, 1.052, 13.073], [9.762, 8.409, 14.897], [5.083, 6.728, 11.067], [6.019, 4.172, 6.675], [0.948, 5.666, 8.625], [7.023, 1.081, 11.56], [5.907, 0.318, 10.534], [9.992, 1.498, 7.774], [2.24, 9.655, 13.336], [1.41, 1.772, 5.876], [3.664, 4.096, 10.164], [2.364, 9.515, 6.401], [7.235, 5.285, 6.53], [3.279, 10.291, 11.007], [2.104, 3.67, 10.554], [0.488, 7.859, 9.844], [9.086, 3.317, 11.171], [5.519, 6.347, 14.209], [4.112, 3.984, 8.592], [5.928, 7.349, 8.54], [10.37, 1.303, 6.193], [6.499, 6.082, 10.541], [10.403, 2.881, 12.028], [1.483, 3.366, 7.885], [10.019, 8.644, 11.931], [4.793, 8.297, 10.593], [8.363, 4.401, 12.117], [3.889, 5.68, 10.599], [8.346, 4.826, 5.414], [10.381, 4.653, 19.859], [3.459, 5.42, 22.776], [10.458, 0.168, 22.773], [8.724, 6.666, 20.924], [6.957, 7.947, 22.586], [8.762, 9.268, 20.371], [1.855, 3.713, 20.692], [3.52, 8.511, 20.448], [1.712, 6.772, 20.952], [1.661, 1.358, 20.982], [4.005, 4.252, 19.656], [10.458, 3.946, 24.162], [0.498, 9.317, 17.528], [8.707, 2.652, 24.533], [5.213, 1.644, 20.917], [1.708, 1.282, 23.055], [1.714, 1.484, 16.469], [5.207, 7.904, 24.541], [3.459, 3.944, 24.158], [6.69, 7.285, 14.822], [5.21, 1.281, 23.056], [0.322, 1.513, 18.755], [1.533, 9.156, 20.012], [3.609, 7.18, 18.922], [3.457, 2.693, 22.572], [6.964, 7.183, 16.788], [8.73, 1.766, 20.901], [1.712, 5.092, 24.592], [3.458, 0.166, 22.77], [8.708, 6.538, 23.073], [1.707, 2.652, 24.526], [8.834, 3.332, 18.722], [8.703, 5.5, 19.084], [8.708, 10.348, 24.589], [10.459, 5.422, 22.78], [7.111, 8.211, 20.533], [10.457, 9.201, 24.168], [1.733, 0.097, 18.372], [5.248, 6.089, 17.291], [5.208, 2.65, 24.528], [10.451, 2.697, 22.574], [3.676, 7.532, 16.858], [5.209, 5.091, 24.591], [10.37, 8.138, 20.457], [10.449, 7.948, 22.587], [8.705, 7.905, 24.548], [5.534, 8.629, 17.061], [6.957, 2.695, 22.573], [8.673, 5.963, 16.997], [8.708, 1.285, 23.058], [10.377, 7.704, 16.767], [5.21, 6.533, 23.069], [6.96, 3.944, 24.161], [3.186, 9.455, 17.257], [3.511, 10.428, 19.594], [7.055, 0.354, 17.975], [4.958, 10.273, 18.04], [3.458, 9.2, 24.165], [6.96, 5.42, 22.778], [1.709, 10.347, 24.586], [0.021, 2.594, 20.378], [5.207, 10.347, 24.587], [1.705, 7.905, 24.54], [8.71, 5.093, 24.593], [5.306, 5.671, 19.282], [3.416, 2.296, 20.43], [6.958, 9.199, 24.167], [4.09, 6.632, 14.984], [1.708, 6.534, 23.07], [6.959, 0.167, 22.773], [3.456, 7.945, 22.584], [5.504, 9.188, 19.902], [6.94, 4.536, 19.925], [4.897, 1.036, 16.523], [5.214, 6.842, 20.953], [1.592, 8.054, 12.134], [1.75, 6.899, 16.46], [7.751, 10.409, 12.395], [2.294, 4.926, 14.72], [8.55, 4.814, 14.192], [1.605, 3.935, 17.333], [6.311, 3.366, 17.59], [7.127, 2.458, 19.59], [10.038, 2.723, 16.689], [1.844, 5.282, 19.432], [10.25, 6.992, 18.778], [8.176, 3.053, 15.041], [3.176, 1.98, 18.427], [9.054, 10.189, 14.167], [3.744, 3.461, 16.176], [6.334, 2.216, 12.53], [7.312, 10.106, 15.259], [5.711, 2.742, 15.792], [0.033, 4.335, 14.821], [7.089, 6.919, 18.952]]}, "structure_after_r2SCAN": {"cell_angstrom": [10.5, 10.5, 30.0], "elements": "O Si Si Si O O O Si O O O Si Si O Si O Si Si Si O Si O O Si O O O Si Si O O O O O Si O O Si O O Si O O O O Si O O Si O O O O Si O Si O O O Si Si O O Si O O O O O O O O O O O O O O O Hf O O O Hf O O O Hf O O Hf O Hf O O O O Hf O O O Hf O O Hf O O Hf Hf Hf O O O Hf O Hf O O O O O Hf Hf Hf Hf O O O Hf Hf O O Hf O O O Hf Hf Hf O Hf O O O O O O Po O O La Po O O Po La Po O O O Po O O O Po O O", "tags": "00111100000110111001000110100110001110100111110011010100111110001101111012212111111212121221211121122221122121122121221212122111122212221121222111111111111111111111111", "positions_angstrom": [[3.377, 3.662, 6.084], [4.443, 4.417, 7.068], [7.233, 6.655, 9.218], [4.781, 2.626, 12.621], [6.301, 5.125, 14.309], [5.135, 6.872, 12.574], [4.053, 10.207, 8.532], [3.452, 9.07, 7.53], [10.32, 10.194, 5.897], [0.429, 7.787, 7.181], [9.6, 4.135, 7.395], [8.185, 10.477, 16.661], [4.61, 9.943, 10.121], [0.727, 4.237, 5.44], [2.725, 3.032, 16.989], [1.994, 1.688, 12.346], [2.984, 0.44, 12.509], [1.226, 7.245, 8.529], [0.24, 4.218, 8.514], [1.382, 6.687, 13.189], [5.361, 7.169, 7.012], [0.87, 9.965, 8.352], [9.397, 2.346, 5.407], [9.567, 8.606, 10.326], [0.791, 1.412, 10.054], [4.699, 8.564, 6.626], [8.114, 2.114, 10.71], [9.644, 3.925, 5.808], [10.428, 0.563, 9.027], [9.507, 0.734, 16.055], [9.315, 10.094, 9.722], [4.219, 6.012, 6.945], [7.773, 5.666, 8.04], [6.551, 6.678, 6.02], [1.217, 2.472, 11.203], [4.497, 3.054, 11.035], [9.864, 3.929, 9.832], [0.819, 9.331, 6.852], [4.107, 3.698, 13.566], [2.749, 7.837, 8.367], [1.814, 3.294, 6.287], [8.378, 7.657, 9.79], [8.579, 8.962, 17.116], [4.303, 1.09, 13.093], [9.912, 8.558, 14.731], [5.061, 6.772, 10.994], [6.019, 4.172, 6.675], [0.948, 5.666, 8.625], [7.038, 1.117, 11.526], [5.91, 0.358, 10.508], [9.992, 1.498, 7.774], [2.215, 9.726, 13.298], [1.41, 1.772, 5.876], [3.658, 4.119, 10.168], [2.364, 9.515, 6.401], [7.235, 5.285, 6.53], [3.301, 10.351, 11.011], [2.087, 3.696, 10.527], [0.468, 7.857, 9.825], [9.071, 3.364, 11.165], [5.624, 6.582, 14.105], [4.112, 3.984, 8.592], [5.928, 7.349, 8.54], [10.37, 1.303, 6.193], [6.473, 6.077, 10.518], [10.371, 2.848, 12.006], [1.483, 3.366, 7.885], [10.064, 8.718, 11.891], [4.764, 8.337, 10.516], [8.42, 4.5, 12.087], [3.859, 5.718, 10.56], [8.346, 4.826, 5.414], [10.59, 4.896, 19.737], [3.766, 5.7, 22.585], [10.765, 0.449, 22.582], [9.01, 6.934, 20.725], [7.265, 8.228, 22.394], [9.025, 9.497, 20.167], [2.092, 4.029, 20.562], [3.855, 8.701, 20.276], [2.016, 7.053, 20.776], [1.966, 1.628, 20.752], [4.17, 4.576, 19.488], [10.766, 4.226, 23.97], [0.744, 9.584, 17.432], [9.014, 2.933, 24.342], [5.514, 1.992, 20.664], [2.016, 1.563, 22.864], [1.908, 2.014, 16.076], [5.515, 8.185, 24.35], [3.766, 4.225, 23.967], [6.831, 7.539, 14.608], [5.518, 1.562, 22.864], [0.524, 1.749, 18.571], [1.815, 9.404, 19.918], [3.851, 7.406, 18.715], [3.764, 2.974, 22.381], [7.191, 7.517, 16.586], [9.04, 2.041, 20.727], [2.02, 5.373, 24.401], [3.766, 0.447, 22.578], [9.016, 6.818, 22.882], [2.015, 2.932, 24.335], [8.976, 3.659, 18.417], [8.951, 5.72, 18.872], [9.016, 10.629, 24.398], [10.767, 5.702, 22.589], [7.388, 8.405, 20.336], [10.765, 9.482, 23.977], [1.966, 0.318, 18.405], [5.514, 6.396, 17.045], [5.516, 2.931, 24.336], [10.758, 2.978, 22.383], [3.874, 7.858, 16.714], [5.516, 5.372, 24.4], [10.622, 8.375, 20.291], [10.757, 8.229, 22.395], [9.013, 8.186, 24.356], [5.744, 8.94, 16.872], [7.264, 2.976, 22.382], [8.895, 6.263, 16.75], [9.015, 1.566, 22.867], [10.594, 7.995, 16.649], [5.518, 6.814, 22.878], [7.267, 4.225, 23.97], [3.4, 9.787, 17.118], [3.824, 10.64, 19.454], [7.306, 0.723, 17.768], [5.21, 10.573, 17.888], [3.766, 9.481, 23.973], [7.268, 5.701, 22.586], [2.017, 10.628, 24.395], [0.329, 2.867, 20.211], [5.515, 10.628, 24.396], [2.013, 8.186, 24.348], [9.018, 5.374, 24.402], [5.609, 5.821, 19.004], [3.685, 2.693, 20.269], [7.266, 9.48, 23.976], [4.207, 6.902, 14.867], [2.016, 6.815, 22.878], [7.267, 0.448, 22.582], [3.764, 8.226, 22.393], [5.823, 9.423, 19.674], [7.246, 4.84, 19.928], [5.099, 1.502, 16.511], [5.503, 7.08, 20.724], [1.636, 8.181, 12.049], [1.946, 7.154, 16.321], [7.827, 10.455, 12.3], [2.383, 5.159, 14.71], [8.671, 5.064, 14.127], [1.656, 4.244, 17.327], [6.294, 3.897, 17.77], [7.39, 2.776, 19.598], [10.198, 2.927, 16.519], [2.04, 5.584, 19.264], [10.526, 7.194, 18.596], [8.241, 3.36, 15.033], [3.223, 2.232, 18.305], [9.185, 10.311, 14.026], [3.878, 3.976, 16.296], [6.368, 2.232, 12.524], [7.485, 10.262, 15.137], [5.815, 3.276, 15.9], [0.132, 4.558, 14.642], [7.346, 7.133, 18.716]]}, "run_times": ["melt and quench of 2 cells with the learned potential PET-MAD, 64 runs (167 atoms): 2,121 to 5,614 s each on 4 vCPUs (AMD EPYC, Intel Xeon).", "r²SCAN relaxation, 128 runs (167 atoms): 525 to 2,650 s each on 16 vCPUs (AMD EPYC, Intel Xeon).", "HSE06 single point, 4 runs (167 atoms): 605 to 1,013 s each on 16 vCPUs (AMD EPYC)."]}